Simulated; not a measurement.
{"formula": "Li4TlBiO6", "space_group": "C2", "property": "Bader charges", "method": {"name": "r²SCAN, with Bader's analysis of the density", "program": "our DFT code", "known_error": "In our tests on over 100 crystals, our DFT code's and VASP's mean charges of an element differed by 0.01 e in the median, and by about 0.3 e at most, in perchlorates, where our DFT code's match a calculation with all the electrons."}, "notes": ["A Bader charge is not an oxidation state: in a salt it's usually smaller, and in an alloy it also counts how the atoms share the space.", "Our own script averages the atoms' charges, and gives any maximum of the density on a bond between two like atoms of a non-metal or metalloid to those atoms.", "The values leave out spin–orbit coupling.", "The remaining notes are on the crystal's structure and ground state.", "The gap in r²SCAN is typically 20 to 30% too narrow, by our tests."], "structure": {"cell": {"a": 5.481, "b": 9.543, "c": 5.304, "beta": 109.8}, "sites": [["Li", "2a", 0, 0, 0], ["Li", "2a", 0, 0.3055, 0], ["Li", "2a", 0, 0.6429, 0], ["Li", "2b", 0, 0.1548, 0.5], ["Tl", "2b", 0, 0.8228, 0.5], ["Bi", "2b", 0, 0.4894, 0.5], ["O", "4c", 0.238, 0.4951, 0.2626], ["O", "4c", 0.2335, 0.3332, 0.7471], ["O", "4c", 0.2388, 0.6464, 0.7502]], "relaxed_in": "r²SCAN", "starting_structure": "a calculated one from the Open Quantum Materials Database"}, "values": {"mean_charges_e": {"Li": 0.91, "Tl": 1.54, "Bi": 2.52, "O": -1.28}, "mean_basin_volumes_Å3": {"Li": 3.3, "Tl": 15.0, "Bi": 12.2, "O": 15.0}}, "ground_state": {"method": "r²SCAN", "program": "our DFT code", "energy_above_hull_meV_per_atom": 19, "magnetic_order": "none"}, "run_times": {"this_property": ["Our DFT code, r²SCAN single point with Bader charges (12 atoms, 288 k-points): 60 s on 4 vCPUs (Intel Xeon)."]}}